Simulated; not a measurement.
{"material": "amorphous La₉₂Hf₈ oxide", "nominal_atomic_percent": {"Hf": 3.15, "La": 36.22, "O": 60.63}, "how_its_cells_were_made": "The learned potential PET-MAD-S 1.6 cooled 6 melts of about 100 atoms (starting temperature 3500 to 4100 K) at 77 to 270 K/ps, with its pressure corrected to DFT's, to 45% of their starting temperature, and then to 300 K in a few ps. VASP, in r²SCAN+rVV10 without spin, then relaxed each glass's atoms and volume at 0 K. Springs kept the hot anions from pairing. So fast a quench leaves more disorder than a real glass has, and the composition may really crystallise or unmix.", "cell": "Number 6 of 6. One cell's values scatter about the glass's.", "atoms_in_the_cell": {"Hf": 4, "La": 36, "O": 62}, "structure": {"method": "A learned potential's quench, last relaxed in r²SCAN+rVV10 by our DFT code.", "cubic_cell_side_angstrom": 12.005, "positions_angstrom": {"Hf": [[4.32, 7.99, 1.13], [9.12, 11.32, 3.22], [2.26, 1.92, 11.63], [2.39, 8.19, 3.57]], "La": [[5.67, 2.29, 11.43], [8.14, 5.27, 5.43], [11.37, 3.41, 5.42], [1.53, 4.91, 2.31], [9.62, 9.31, 9.78], [1.53, 7.17, 10.67], [8.35, 1.55, 5.47], [11.24, 7.69, 4.99], [10.96, 0.95, 8.26], [8.51, 3.62, 2.18], [5.86, 7.26, 7.0], [5.02, 10.31, 4.93], [11.75, 1.29, 2.09], [8.03, 7.71, 2.81], [11.27, 8.3, 1.13], [7.89, 6.37, 11.25], [8.49, 9.71, 6.28], [5.19, 4.89, 3.15], [5.31, 3.47, 6.52], [0.81, 10.86, 10.44], [2.67, 5.81, 5.95], [0.11, 11.33, 5.28], [11.11, 6.12, 8.05], [8.28, 3.48, 8.88], [6.04, 1.2, 2.69], [2.56, 1.8, 4.62], [9.19, 0.79, 11.52], [2.93, 11.19, 1.81], [2.17, 9.04, 7.2], [1.89, 3.48, 8.56], [6.98, 10.11, 0.36], [6.85, 11.96, 8.48], [11.01, 4.28, 11.44], [2.84, 0.27, 7.96], [4.72, 9.23, 9.75], [4.74, 5.55, 9.8]], "O": [[3.81, 1.27, 0.73], [3.85, 7.53, 8.17], [9.13, 11.73, 7.4], [10.58, 11.42, 10.17], [6.56, 4.39, 10.56], [0.62, 3.06, 3.45], [3.69, 4.74, 7.9], [10.29, 7.38, 2.92], [10.18, 11.34, 1.54], [3.18, 4.02, 4.07], [1.5, 1.31, 9.81], [1.73, 8.91, 1.7], [10.26, 2.43, 9.99], [7.36, 11.44, 4.91], [4.67, 11.58, 9.2], [7.74, 7.67, 5.2], [7.66, 10.04, 2.56], [1.09, 3.16, 0.58], [6.94, 5.05, 7.52], [6.12, 3.28, 1.53], [1.35, 0.12, 3.41], [3.46, 6.58, 2.39], [0.41, 6.27, 0.55], [10.14, 2.48, 0.84], [10.07, 9.94, 4.53], [6.91, 2.02, 7.33], [9.56, 5.48, 9.79], [0.69, 5.21, 9.71], [7.42, 5.52, 3.22], [6.16, 9.65, 7.1], [6.29, 7.36, 9.63], [9.81, 2.72, 7.1], [3.74, 7.09, 11.41], [4.12, 9.24, 2.88], [4.58, 9.77, 0.16], [3.52, 8.09, 5.3], [3.18, 11.01, 6.11], [9.26, 5.25, 0.67], [0.82, 7.3, 6.94], [10.51, 0.63, 4.26], [1.28, 0.22, 0.38], [7.65, 10.5, 10.17], [8.3, 1.15, 2.93], [8.96, 8.45, 0.01], [6.21, 7.52, 1.12], [0.67, 1.46, 6.36], [1.21, 6.55, 4.0], [7.48, 1.6, 10.07], [2.39, 9.35, 9.68], [1.05, 9.23, 4.66], [11.75, 8.71, 10.8], [9.29, 3.56, 4.33], [10.37, 5.68, 5.92], [4.21, 0.15, 3.64], [3.41, 2.14, 6.83], [9.93, 8.29, 7.68], [5.19, 5.63, 5.39], [0.69, 11.0, 7.92], [0.89, 4.51, 6.82], [3.5, 3.22, 10.58], [6.31, 2.9, 4.46], [6.87, 0.42, 0.55]]}}, "density": {"method": "The volume that VASP's r²SCAN+rVV10 gave after the learned potential's quench.", "known_error": "It was 4% from the measured density (root mean square) in 45 oxide glasses and dense films.", "g_per_cm3": 6.44}, "thermal_conductivity": {"method": "Calculated by the harmonic theory of Allen and Feldman, in r²SCAN+rVV10 without spin, by our plane-wave PAW DFT code. That relaxed the cell's atoms again at its volume, to 0.003 eV/Å, and found its force constants by perturbation theory, at 500 eV and Γ. They were interpolated to 4×4×4 wavevectors, with the long-ranged forces of the Born charges. A mode's diffusivity sums its couplings to the others by the heat flux, and we gave that sum's delta function a Gaussian's standard deviation of 0.79 meV, which is four spacings of the lower half of the modes. The modes have Bose–Einstein statistics, and the structure is frozen at every temperature. Anharmonicity, the long free paths of sound waves, any electrons' heat and a film's interfaces are left out.", "known_error": "It usually reads low, and it failed its check on films. For about 55 bulk oxide glasses at room temperature, it gave a median 0.8 of the measured value, and 0.65 to 1.1 for eight in ten. About a quarter of those were measured as diffusivities, which we multiplied by our own heat capacities. For 19 oxide and nitride films the median was 0.8 too, but that range was 0.5 to 1.6, and it predicted the changes between one laboratory's films no better than assuming none. In–Zn and In–Ga–Zn oxides read 0.45 to 0.75, and no oxide of Hf or Zr could be checked. Other temperatures are nearly unchecked, and the cold values can be much lower still, as Si₃N₄'s was at 100 K.", "at_300_k_w_per_m_k": 0.723, "along_x_y_and_z_at_300_k_w_per_m_k": [0.722, 0.722, 0.727], "by_temperature_w_per_m_k": {"100 K": 0.441, "150 K": 0.566, "200 K": 0.644, "250 K": 0.692, "300 K": 0.723, "400 K": 0.759, "500 K": 0.778, "600 K": 0.789}}, "dielectric_response": {"method": "Perturbation theory in r²SCAN+rVV10 by our DFT code, on a shifted 2×2×2 mesh, with the ions' part from the harmonic modes at Γ. One soft mode can dominate that part in a cell.", "known_error": "These weren't themselves checked against measurements. In 356 oxide cells both constants were a median 2% above those of a method in VASP, whose static constant erred by about 25% against measured oxides. That one was 1.6 to 1.8 times too high for five of nine films with much La or Zr, and only 0.4 to 0.6 of the four highest measured constants, those of Nb₂O₅, SrTa₂O₆, LaLuO₃ and a bismuth borate.", "electronic_dielectric_constant": 4.25, "static_dielectric_constant": 25.2, "mean_born_charges_e": {"Hf": 4.49, "La": 4.06, "O": -2.65}}, "notes_on_the_results": {"remarks": ["2 of the 6 melts showed Bragg peaks at first, and ended amorphous only when cooled again, faster."]}, "run_times": ["r²SCAN+rVV10 relaxation, perturbation theory with a field and Allen–Feldman sums in our DFT code (102 atoms): 914 s on 16 vCPUs (AMD EPYC)."]}